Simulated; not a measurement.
{"formula": "Sc2IrGe2", "space_group": "C2/m", "property": "Mössbauer parameters", "of": {"nucleus": "193Ir"}, "method": {"name": "r²SCAN", "program": "dft", "known_error": "These runs use's own PAW data, which differ from the ground state's."}, "notes": ["Spin–orbit coupling is left out, which can move the gradients at and beside Ir. In our tests it moved some heavy elements' by next to nothing, and Bi's in Bi₂Se₃ by over half."], "caution": "The crystal's structure or ground state is in some doubt; see the notes after the results.", "values": {"sites": {"Ir": {"isomer_shift_mm_per_s": 0.68, "quadrupole_splitting_mm_per_s": 3.41, "Vzz_1e21_V_per_m2": 21.8, "asymmetry": 0.31, "Vzz_axis": "towards a neighbouring Ge"}}}, "structure": {"cell": {"a": 9.974, "b": 4.133, "c": 9.781, "beta": 115.97}, "sites": [["Sc", "4i", 0.0056, 0, 0.3279], ["Sc", "4i", 0.1855, 0, 0.1189], ["Ir", "4i", 0.275, 0, 0.6681], ["Ge", "4i", 0.357, 0, 0.4475], ["Ge", "4i", 0.4705, 0, 0.113]], "relaxed_in": "r²SCAN", "starting_structure": "a calculated one, made by putting other elements into a structure from the Materials Project or the Crystallography Open Database and relaxing it with the learned potential PET-OMat"}, "ground_state": {"method": "r²SCAN", "program": "dft", "energy_above_hull_meV_per_atom": 25, "magnetic_order": "none"}, "notes_on_the_results": {"notes": ["The parameters are for atoms at rest. Velocities are for the γ ray of 73 keV. The splitting has the sign of eQVzz, for the ground level's tabulated quadrupole moment Q of +751 mb (Stone, IAEA, INDC(NDS)-0833, 2021).", "By Löwdin's projections in the DFT code, Ir's d orbitals hold 8.13 electrons, and dxy + dx²−y² − (dxz + dyz)/2 − dz² is −0.03, with z along the axis of Vzz. These counts move charge from anions to cations, so they compare only between sites with like neighbours, and to about 0.03 electron. A positive imbalance makes Vzz more positive, but uneven p orbitals, which aren't counted, often outweigh it.", "The isomer shift is against Ir metal, from the density at the nucleus by a straight line that is fitted to the measured shifts of 7 sites. So few sites make the known error itself unsure, and five of them are complex ions, which we calculated in salts of our own choice.", "The remaining notes are on the crystal's structure and ground state.", "Another structure of this formula, one from OQMD in space group P4/mbm, lies 16 meV per atom below the crystal."]}, "run_times": {"this_property": ["r²SCAN single point with electric field gradients (10 atoms, 2,304 k-points): 49 s on 16 vCPUs (Intel Xeon).", "r²SCAN single point with electric field gradients on a coarser k-mesh as a check (10 atoms, 1,024 k-points): 85 s on 4 vCPUs (Intel Xeon).", "r²SCAN single point (10 atoms, 540 k-points): 17 s on 16 vCPUs (AMD EPYC).", "Together these used 23 vCPU-minutes."]}}